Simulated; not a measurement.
{"formula": "LiPdIO6", "space_group": "P-31c", "property": "relaxed structure and formation energy", "method": {"name": "r²SCAN", "program": "dft", "known_error": "On oxides and halides in our tests, it missed measured formation enthalpies by 0.07 eV per atom and volumes by 1% on average. Its competing phases and elements may have used any of our builds. Put on one zero, their energies agreed within 0.13 meV per atom in nine of ten, but about one magnetic run in fifty ended in another state."}, "notes": ["A learned potential took the relaxation's first steps, and DFT finished it. No distortion of lower symmetry was looked for, except any that an order of spins or orbitals brings, so the crystal may be unstable against one.", "The values with spin–orbit coupling rest on a further run, with no atom moved. All the others leave it out.", "The hull is built from a list of measured and predicted phases of these elements, in the same method. Most of those were relaxed by a learned potential and then loosely by DFT, which in a few left the potential's cell as it was.", "In our tests the cohesive energies of 22 transition metals missed by 0.4 eV per atom on average, and a compound carries its elements' errors in proportion.", "The formation energy is relative to bcc Li, fcc Pd (ferromagnetic in r²SCAN, unlike the real metal; the moments lower that metal by about 10 meV per Pd atom), solid I₂ and O₂ molecules.", "Our list of phases has no other structure of this formula, so none was compared.", "In our tests on compounds of Rh, Ir, Pd, Pt or Au with oxygen or a halogen, the gap in r²SCAN was typically 30 to 50% narrower than HSE06's, which may itself be too wide."], "structure": {"cell": {"a": 5.088, "c": 9.332}, "sites": [["Li", "2b", 0, 0, 0], ["Pd", "2c", "1/3", "2/3", 0.25], ["I", "2d", "2/3", "1/3", 0.25], ["O", "12i", 0.0146, 0.3667, 0.6368]], "relaxed_in": "r²SCAN", "before_relaxation": {"source": "a calculated one from the Alexandria database", "space_group": "P-31c", "cell": {"a": 5.165, "c": 9.572}, "sites": [["Li", "2b", 0, 0, 0], ["Pd", "2c", "1/3", "2/3", 0.25], ["I", "2d", "2/3", "1/3", 0.25], ["O", "12i", 0.0152, 0.3685, 0.6375]]}}, "values": {"formation_energy_eV_per_atom": -0.696, "energy_above_hull_meV_per_atom": 13, "cohesive_energy_eV_per_atom": 3.36, "band_gap_eV": 2.06, "gap_is_direct": false, "least_direct_gap_eV": 2.08, "density_g_per_cm3": 5.34, "volume_Å3_per_atom": 11.62, "magnetic_order": "none", "formation_energy_with_spin_orbit_eV_per_atom": -0.688, "band_gap_with_spin_orbit_eV": 2.07, "least_direct_gap_with_spin_orbit_eV": 2.09, "dimensions_of_bonding": 3, "is_polar": false, "nearest_neighbours_Å": {"I–O": 1.9, "Pd–O": 1.99, "Li–O": 2.23}, "neighbours": {"Li": "6 O at 2.23 Å [LiO₆ octahedron]", "Pd": "6 O at 1.99 Å [PdO₆ octahedron, angles 80 to 95°]", "I": "6 O at 1.90 Å [IO₆ octahedron, angles 85 to 92°]", "O": "1 I at 1.90 Å, 1 Pd at 1.99 Å and 1 Li at 2.23 Å"}, "shortest_distances_of_other_pairs_Å": {"Li–Pd": 3.75}, "lowest_mixture_of_other_formulas": [{"formula": "LiIO3", "space_group": "P4_2/n", "share_of_atoms": 0.556, "formation_energy_eV_per_atom": -1.0, "structure_is_from": "the Materials Project"}, {"formula": "PdO2", "space_group": "Pnnm", "share_of_atoms": 0.333, "formation_energy_eV_per_atom": -0.449, "structure_is_by_analogy": true}, {"formula": "O2", "space_group": "C2/m", "share_of_atoms": 0.111, "formation_energy_eV_per_atom": -0.028, "structure_is_from": "the Materials Project"}], "energy_above_that_mixture_meV_per_atom": 13}, "notes_on_the_results": {"notes": ["Through its 6 O, Li shares corners with 6 Pd and 6 I. Through its 6 O, Pd shares edges with 3 I, and corners with 6 Li. Through its 6 O, I shares edges with 3 Pd, and corners with 6 Li.", "No moments survive from a start with parallel spins.", "The band gap is indirect, from a point near k = (0.54, −0.25, 0.4) to a point near k = (0.25, 0.25, 0.33). At their nearest, the two edges' k-points lie 0.19 Å⁻¹ apart. The least direct gap lies at a point near k = (0.25, 0.25, 0.5). Here k is in the reciprocal axes of the conventional cell."]}, "run_times": {"relaxation_and_ground_state": ["The learned potential PET-MAD, first guess at the structure, which DFT may not use (18 atoms): 15 s on 4 vCPUs (AMD EPYC).", "r²SCAN single point, 3 runs (18 atoms): from 4 s (48 k-points) to 14 s (256 k-points) on 4 vCPUs (Intel Xeon), summing to 31 s.", "r²SCAN relaxation (18 atoms, 48 k-points, 7 steps): 10 s on 4 vCPUs (Intel Xeon).", "r²SCAN single point with band energies, 2 runs (18 atoms, 48 k-points): 11 s (bands at 53 k-points) and 14 s (bands at 36 k-points) on 4 vCPUs (Intel Xeon).", "r²SCAN+SOC single point with band energies (18 atoms, 48 k-points, bands at 13 k-points): 9 s on 16 vCPUs (Intel Xeon).", "Together these used 7.8 vCPU-minutes."]}}